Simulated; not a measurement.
{"series": "OH on the dangling bonds in a stack of Si₂N₂O on Si(001)", "what_changes": "the site", "about": "These values are gathered from the members' own records, and the series may have further members that aren't given here. A pair of members is compared in the methods that have both. The methods disagree on it if two put it in opposite orders, each by more than any stated margin, and it's otherwise too close to tell if one is within that margin. Signs are counted likewise. A percentage is null where the mean size is within the margin. Agreement between methods doesn't show that they're right.", "quantities": [{"quantity": "the binding energy against the free atoms or radicals, in eV, with the Fermi level at mid-gap in Si", "methods_and_checks": ["Plane-wave PAW DFT, with waves that fade out about a cutoff of 510 eV and end at 561, the one k-point (¼, ¼, ¼) and 0.01 eV of Gaussian smearing. The meta-GGA r²SCAN and the screened hybrid HSE06 each relaxed all the atoms, at a fixed lattice. The learned potential PET-MAD proposed the forms. Each defect is in its lowest held charge, and a group such as OH is whole unless a note says otherwise. A layer's band edges are calculated apart, in the same functional on a k-mesh, and lined up by the potential at its inner atoms. They are the bulk material's, and lack a thin layer's confinement, though a monolayer's are those of the lone sheet. A crystal's have r²SCAN's shift from spin–orbit coupling, which nothing else has, and a glass's lie in the tails of its bands. Against 10 measured activation energies of H₂'s reaction with dangling bonds and of the H's loss, with zero-point terms, HSE06 was 0.35 eV off on average (16% of their size). That missed our marks, but beat predicting no change between like cases. The others' mean misses were: HISS 0.36 eV (17%), r²SCAN 0.39 eV (18%). At the Si and Ge of a channel, its barriers counted from H₂ in the gas were on average 0.33 eV too low (21%), and its energies to free an H atom 0.48 eV too high (18%). Some of the measured barriers count from H₂ dissolved in the oxide, which could move that first error by 0.1 eV (6%) either way. Those are all in Si, SiGe, SiC or SiO₂, and no other material's, passivant's or step's energy was checked. r²SCAN's anharmonic X–H stretches were on average 2.6% from 12 measured ones, some of them on free surfaces. That failed our check, as it did no better between like cases than predicting no change. Against 10 measured levels of dangling bonds at Si and SiC under SiO₂, HSE06 was 0.58 eV off on average (28% of the gap). That failed our check, as it did no better between like cases than predicting no change. On Si its +1/0 levels were on average 0.31 eV too low (28%), and its 0/−1 levels 0.13 eV too high (12%). On SiC those of a C adatom over a second-layer C, which may not be the measured centre, were 2.01 eV too high (62%). Against 46 measured levels of main-group defects in bulk crystals, placed in the middle of such stacks' channels, HSE06 gave a value for 43, and was 0.13 eV off on average (7% of the gap). That missed our marks, but beat predicting no change between like cases. Against 24 measured levels of transition metals placed likewise, HSE06 was 0.18 eV off on average (13% of the gap). That passed our check. Against 9 measured levels in insulators, which are less surely assigned, HSE06 gave a value for 7, and was 0.54 eV off on average (8% of the insulator's calculated gap), mostly too low. That missed our marks, but beat predicting no change between like cases. Against 36 measured valence offsets at insulators, HSE06 was 0.73 eV off on average (36% of their size), mostly too low. That missed our marks, but beat predicting no change between like cases. HSE06's isotropic hyperfine couplings were a median of 22% from 9 measured ones. That missed our marks, but beat predicting no change between like cases."], "members": [{"member": "a dangling bond on Si, backed by three Si (a centre of the Pb family), at H119, 0.9 Å into the Si from interface 1, Si(001) under Si₂N₂O", "note": "The stack was built round an H atom at this site, so a larger passivant may have less room than one that was there as the insulator grew.", "HSE06": 4.13, "HISS": 4.24, "r²SCAN": 4.25}, {"member": "a dangling bond on Si, backed by three Si, at H120, 1.0 Å into the Si from interface 2, Si(001) under Si₂N₂O", "note": "The stack was built round an H atom at this site, so a larger passivant may have less room than one that was there as the insulator grew.", "HSE06": 4.22, "HISS": 4.33, "r²SCAN": 4.33}, {"member": "a dangling bond on Si, backed by two N and one O, at H176, 3.4 Å into the amorphous Si₂N₂O from interface 2, Si(001) under Si₂N₂O", "note": "At mid-gap HSE06 has the charge +1 when bare, and 0 with the passivant. The stack was built round an H atom at this site, so a larger passivant may have less room than one that was there as the insulator grew. In HSE06 the passivant isn't only a cap, as it also bonds to other atoms: in charge 0, Si193. Such a charge's energies aren't those of one bond.", "HSE06": 3.46, "HISS": 3.57, "r²SCAN": 3.83}, {"member": "a dangling bond on Si, backed by two N and one O, at H178, 3.5 Å into the amorphous Si₂N₂O from interface 1, Si(001) under Si₂N₂O", "note": "The stack was built round an H atom at this site, so a larger passivant may have less room than one that was there as the insulator grew.", "HSE06": 5.5, "HISS": 5.67, "r²SCAN": 5.59}], "agreement": {"margin": 0.05, "all methods": {"on_each_member's_sign": {"agree": 4, "disagree": 0}, "on_each_pair's_order": {"agree": 6, "disagree": 0}}, "HISS against HSE06": {"on_each_member's_sign": {"agree": 4, "disagree": 0}, "on_each_pair's_order": {"agree": 6, "disagree": 0}, "mean_difference": 0.125, "mean_absolute_difference_as_percent_of_the_mean_size": 2.9, "mean_absolute_difference_in_changes_between_members_as_percent_of_their_mean_size": 2.9}, "r²SCAN against HSE06": {"on_each_member's_sign": {"agree": 4, "disagree": 0}, "on_each_pair's_order": {"agree": 6, "disagree": 0}, "mean_difference": 0.173, "mean_absolute_difference_as_percent_of_the_mean_size": 4.0, "mean_absolute_difference_in_changes_between_members_as_percent_of_their_mean_size": 13.7}}}, {"quantity": "the energy that passivation takes up, in eV, with atoms exchanged with their elements and the Fermi level at mid-gap in Si", "methods_and_checks": ["Plane-wave PAW DFT, with waves that fade out about a cutoff of 510 eV and end at 561, the one k-point (¼, ¼, ¼) and 0.01 eV of Gaussian smearing. The meta-GGA r²SCAN and the screened hybrid HSE06 each relaxed all the atoms, at a fixed lattice. The learned potential PET-MAD proposed the forms. Each defect is in its lowest held charge, and a group such as OH is whole unless a note says otherwise. A layer's band edges are calculated apart, in the same functional on a k-mesh, and lined up by the potential at its inner atoms. They are the bulk material's, and lack a thin layer's confinement, though a monolayer's are those of the lone sheet. A crystal's have r²SCAN's shift from spin–orbit coupling, which nothing else has, and a glass's lie in the tails of its bands. Against 10 measured activation energies of H₂'s reaction with dangling bonds and of the H's loss, with zero-point terms, HSE06 was 0.35 eV off on average (16% of their size). That missed our marks, but beat predicting no change between like cases. The others' mean misses were: HISS 0.36 eV (17%), r²SCAN 0.39 eV (18%). At the Si and Ge of a channel, its barriers counted from H₂ in the gas were on average 0.33 eV too low (21%), and its energies to free an H atom 0.48 eV too high (18%). Some of the measured barriers count from H₂ dissolved in the oxide, which could move that first error by 0.1 eV (6%) either way. Those are all in Si, SiGe, SiC or SiO₂, and no other material's, passivant's or step's energy was checked. r²SCAN's anharmonic X–H stretches were on average 2.6% from 12 measured ones, some of them on free surfaces. That failed our check, as it did no better between like cases than predicting no change. Against 10 measured levels of dangling bonds at Si and SiC under SiO₂, HSE06 was 0.58 eV off on average (28% of the gap). That failed our check, as it did no better between like cases than predicting no change. On Si its +1/0 levels were on average 0.31 eV too low (28%), and its 0/−1 levels 0.13 eV too high (12%). On SiC those of a C adatom over a second-layer C, which may not be the measured centre, were 2.01 eV too high (62%). Against 46 measured levels of main-group defects in bulk crystals, placed in the middle of such stacks' channels, HSE06 gave a value for 43, and was 0.13 eV off on average (7% of the gap). That missed our marks, but beat predicting no change between like cases. Against 24 measured levels of transition metals placed likewise, HSE06 was 0.18 eV off on average (13% of the gap). That passed our check. Against 9 measured levels in insulators, which are less surely assigned, HSE06 gave a value for 7, and was 0.54 eV off on average (8% of the insulator's calculated gap), mostly too low. That missed our marks, but beat predicting no change between like cases. Against 36 measured valence offsets at insulators, HSE06 was 0.73 eV off on average (36% of their size), mostly too low. That missed our marks, but beat predicting no change between like cases. HSE06's isotropic hyperfine couplings were a median of 22% from 9 measured ones. That missed our marks, but beat predicting no change between like cases."], "members": [{"member": "a dangling bond on Si, backed by three Si (a centre of the Pb family), at H119, 0.9 Å into the Si from interface 1, Si(001) under Si₂N₂O", "note": "The stack was built round an H atom at this site, so a larger passivant may have less room than one that was there as the insulator grew.", "HSE06": -3.74, "HISS": -4.01, "r²SCAN": -3.8}, {"member": "a dangling bond on Si, backed by three Si, at H120, 1.0 Å into the Si from interface 2, Si(001) under Si₂N₂O", "note": "The stack was built round an H atom at this site, so a larger passivant may have less room than one that was there as the insulator grew.", "HSE06": -3.83, "HISS": -4.1, "r²SCAN": -3.88}, {"member": "a dangling bond on Si, backed by two N and one O, at H176, 3.4 Å into the amorphous Si₂N₂O from interface 2, Si(001) under Si₂N₂O", "note": "At mid-gap HSE06 has the charge +1 when bare, and 0 with the passivant. The stack was built round an H atom at this site, so a larger passivant may have less room than one that was there as the insulator grew. In HSE06 the passivant isn't only a cap, as it also bonds to other atoms: in charge 0, Si193. Such a charge's energies aren't those of one bond.", "HSE06": -3.07, "HISS": -3.34, "r²SCAN": -3.38}, {"member": "a dangling bond on Si, backed by two N and one O, at H178, 3.5 Å into the amorphous Si₂N₂O from interface 1, Si(001) under Si₂N₂O", "note": "The stack was built round an H atom at this site, so a larger passivant may have less room than one that was there as the insulator grew.", "HSE06": -5.11, "HISS": -5.44, "r²SCAN": -5.14}], "agreement": {"margin": 0.05, "all methods": {"on_each_member's_sign": {"agree": 4, "disagree": 0}, "on_each_pair's_order": {"agree": 6, "disagree": 0}}, "HISS against HSE06": {"on_each_member's_sign": {"agree": 4, "disagree": 0}, "on_each_pair's_order": {"agree": 6, "disagree": 0}, "mean_difference": -0.285, "mean_absolute_difference_as_percent_of_the_mean_size": 7.2, "mean_absolute_difference_in_changes_between_members_as_percent_of_their_mean_size": 2.9}, "r²SCAN against HSE06": {"on_each_member's_sign": {"agree": 4, "disagree": 0}, "on_each_pair's_order": {"agree": 6, "disagree": 0}, "mean_difference": -0.112, "mean_absolute_difference_as_percent_of_the_mean_size": 2.9, "mean_absolute_difference_in_changes_between_members_as_percent_of_their_mean_size": 13.7}}}]}